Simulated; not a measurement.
{"formula": "Er2RuIn", "space_group": "P4/mmm", "property": "surface energy and work function", "of": {"face": "(1 0 2)", "termination": "Er, with RuIn at 0.20 Å beneath it as cut"}, "method": {"name": "r²SCAN on a slab", "program": "our DFT code", "known_error": "In our r²SCAN tests, work functions were 0.2 eV too low on average and up to 0.7 (37 faces of 16 crystals), and five elements' mean surface energies within 21% of measurement; compounds' are untested."}, "notes": ["The surface stress is rough: in our test on one face of a metal, it went from 0.8 to 1.9 N/m with the mesh and the thickness.", "The cut breaks 11.4 Er–In (3.27 Å), 11.4 Er–Ru (2.91 Å), 8.6 Er–Er (3.21 to 3.43 Å) and 2.9 In–In (3.43 Å) bonds per nm², for the two new faces together.", "The slab is bare and stoichiometric. A learned potential (PET-OMat) chose its cut and starting positions, from which r²SCAN relaxed it. A reconstruction may have been missed, and no other thickness was tried.", "The remaining notes are on the crystal's structure and ground state.", "Er is calculated as trivalent, with its 4f electrons held in the core, so their moment and levels are left out. Its PAW file is pslibrary's, regenerated with an added f projector that was set by agreement with VASP."], "structure": {"cell": {"a": 3.426, "c": 7.59}, "sites": [["Er", "2g", 0, 0, 0.2116], ["Ru", "1c", 0.5, 0.5, 0], ["In", "1d", 0.5, 0.5, 0.5]], "relaxed_in": "r²SCAN", "starting_structure": "a measured one from the Crystallography Open Database", "slab": {"atoms": 24, "thickness_A": 15.3, "surface_cell": {"a": 3.43, "b": 10.23, "gamma": 90.0}}}, "values": {"surface_energy_J_per_m2": 1.29, "work_function_eV": 3.4, "tensile_surface_stress_averaged_over_directions_N_per_m": 1.8, "outer_atoms_move_out_from_slab_middle_A": {"Er": 0.24}}, "ground_state": {"method": "r²SCAN", "program": "our DFT code", "energy_above_hull_meV_per_atom": 0, "magnetic_order_without_4f_moments": "none"}, "run_times": {"this_property": ["The learned potential PET-OMat, first guess at the structure, which DFT may not use (4 atoms): 7 s on 4 vCPUs (AMD EPYC).", "The learned potential PET-OMat, screening and relaxations of candidate slabs, 3 runs (at most 112 atoms): from 33 s (1 face) to 2.2 min (14 faces) on 16 vCPUs, summing to 3.3 min.", "Our DFT code, r²SCAN relaxation in a fixed cell (8 atoms, 121 k-points, cell with vacuum, 4 steps): 46 s on 4 vCPUs (Intel Xeon).", "Our DFT code, r²SCAN relaxation in a fixed cell, 3 runs (cell with vacuum): from 61 s (20 atoms, 55 k-points, 4 steps) to 1.8 min (24 atoms, 44 k-points, 5 steps) on 16 vCPUs (Intel Xeon), summing to 4.0 min.", "Our DFT code, r²SCAN single point, 5 runs: from 25 s (4 atoms, 2,304 k-points) to 65 s (8 atoms, 256 k-points, cell with vacuum) on 4 vCPUs (Intel Xeon), summing to 4.2 min.", "Our DFT code, r²SCAN single point, 3 runs (cell with vacuum): from 1.8 min (20 atoms, 128 k-points) to 2.4 min (24 atoms, 96 k-points) on 16 vCPUs (Intel Xeon), summing to 6.2 min.", "Together these used 3.9 vCPU-hours.", "These runs were for 4 cuts of its faces together."]}}